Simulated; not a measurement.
{"material": "Ag on Cd₂SeTe(110)", "family": "semiconductors under one contact", "design": {"semiconductor": "Cd2SeTe", "face": "(110)", "contact": "Ag"}, "name": "Ag on Cd₂SeTe(110)", "semiconductor": "Cd2SeTe", "semiconductor_face": "(110)", "contact": "Ag", "contact_structure": "fcc", "contact_space_group": "Fm-3m", "spin": "none, so any magnetic order is left out", "terminating_element": null, "segregated_element": null, "method": "Periodic cells of alternating semiconductor and contact, each with two interfaces and its own orientation of the contact, which takes the strain. The learned potential PET-MAD chose each cell's endings and arrangement. Our DFT code then relaxed all but the semiconductor's middle in r²SCAN (PAW, 480 eV). A barrier joins r²SCAN's Fermi level to the bulk's HSE06 band edges through the electrostatic potential in that middle, with spin–orbit coupling in the valence edge. It and the interface energy are means of the cell's two interfaces. The interface energy is against the bulk semiconductor and the strained contact, whose strain energy is the learned potential's, at the chemical potentials given, which are in the middle of any range that is left free, and against the pure element for any added atoms. That with no reservoir has each cell at the potentials that favour it least, of those that the two crystals allow with the difference between the two mixed elements held as given. A relaxation has settled once its forces are under 0.12 eV/Å and the next step promises under 0.03 eV, or once they are under 0.35 eV/Å and two steps have gained under 0.03 eV.", "check_against_measurements": {"summary": "The calculated electron barriers were compared with 84 published values, for cleanly laid metals and a few silicides on 16 semiconductors, and their difference between two semiconductors under one contact was 0.42 eV off (root mean square), or 0.38 eV without two partly finished cases. Diamond, SiC, GaN and ZnO were then set aside, as their barriers had been 0.6 to 1.2 eV off in separate checks of changing the contact, and on the other eleven it was 0.30 eV off, against 0.58 eV for predicting none, with barriers that were 0.16 eV too low on average, and nearly 0.4 eV on ZnS, ZnTe and CdTe. The difference between two contacts on one III–V crystal was worse than predicting none, and so was that between two nitrides or other such compounds on Si or Ge. On Ge, counting a later comparison, six of the seven contacts that were calculated under 0.35 eV measure 0.49 to 0.60. The ordered alloys, InAs, GaSb, AlSb, AlP, BP, BAs, BeTe, CdSe, the polar faces of CdS, compound contacts on any of these but Si and Ge, hole barriers, interface energies and the effect of changing the face are unchecked.", "properties": {"electron barrier": {"bar": "missed, with an error in a change of 0.42 eV, against a bar of 0.40 and 1.50 for predicting no change, once two partly finished cases are counted", "least_change_taken_as_resolved": "0.45 eV"}}, "failed": {"a barrier's change between two contacts on one III–V crystal": "an error in a change of 0.22 eV, against a bar of 0.40 and 0.17 for predicting no change", "a barrier's change between two nitrides or other such compounds on Si or Ge": "an error in a change of 0.36 eV, against a bar of 0.40 and 0.26 for predicting no change"}}, "notes": ["every interface is clean and at 0 K; the search lets the outer 3 to 4 Å of each crystal mix, which for a reactive metal can take up most or all of the contact, as that may be only 11 Å thick", "the search is short and can miss the lowest arrangement, and the barriers have no image lowering or band bending", "the k-mesh is shifted to leave out the zone's centre, so states at a band's very edge aren't sampled; a negative barrier means that the Fermi level lies in the band, and its size is rough", "VASP supplied the band edges' small steps from the k-mesh to the true extrema, and the spin–orbit shift", "the two mixed elements' chemical potentials differ as the energies of formation of CdSe and CdTe do, or as nearly as the contact allows", "Cd₂SeTe is an ordered crystal, which stands for the alloy with equal parts", "a parent compound's calculated gap is 0.2 to 0.4 eV too narrow, so this crystal's is probably narrower than the real alloy's"], "caution": "Some of these results are doubtful; see the notes after them.", "electron_barrier_eV": 0.09, "hole_barrier_eV": 1.01, "hse06_band_gap_eV": 1.1, "interface_energy_J_per_m2": 0.66, "interface_energy_with_no_reservoir_J_per_m2": 0.74, "values_are": "means over the cells", "cells_without_a_result": 0, "barrier_standard_error_eV": 0.07, "barrier_standard_error_is": "from the 0.14 eV by which such a contact's cells usually scatter", "chemical_potentials_against_the_elements_eV": {"Cd": -0.55, "Se": -0.95, "Te": -0.55, "Ag": 0.0}, "cells": [{"contact_face": "(111)", "contact_strains_percent": [3.4, 0.6], "area_angstrom2": 113.9, "formula": "Ag91Cd51Se24Te30", "electron_barrier_eV": 0.08, "hole_barrier_eV": 1.02, "interface_energy_J_per_m2": 0.66, "k_mesh": [4, 2, 1], "largest_force_eV_per_angstrom": 0.046, "relaxation_settled": true, "thickest_mixed_layer_angstrom": 0.3, "contact_atoms": 91, "contact_atoms_over_3.6_angstrom_from_the_semiconductors": 60, "structure_from_the_learned_potential": {"lattice_angstrom": [[-9.002, 0.0, 0.0], [-4.501, -12.648, 0.0], [3.025, -1.507, 43.849]], "species": ["Ag", "Ag", "Ag", "Ag", "Ag", "Ag", "Ag", "Ag", "Ag", "Ag", "Ag", "Ag", "Ag", "Ag", "Ag", "Ag", "Ag", "Ag", "Ag", "Ag", "Ag", "Ag", "Ag", "Ag", "Ag", "Ag", "Ag", "Ag", "Ag", "Ag", "Te", "Te", "Te", "Cd", "Cd", "Te", "Te", "Cd", "Cd", "Cd", "Se", "Se", "Cd", "Cd", "Se", "Se", "Cd", "Te", "Te", "Te", "Cd", "Cd", "Te", "Cd", "Cd", "Se", "Cd", "Se", "Cd", "Se", "Cd", "Se", "Cd", "Cd", "Te", "Cd", "Te", "Cd", "Te", "Cd", "Te", "Se", "Cd", "Se", "Cd", "Se", "Cd", "Se", "Cd", "Cd", "Te", "Cd", "Te", "Cd", "Te", "Cd", "Te", "Se", "Cd", "Se", "Cd", "Se", "Cd", "Se", "Cd", "Cd", "Te", "Cd", "Te", "Cd", "Te", "Cd", "Te", "Se", "Cd", "Se", "Cd", "Se", "Cd", "Se", "Cd", "Cd", "Cd", "Te", "Te", "Cd", "Te", "Cd", "Te", "Cd", "Se", "Se", "Cd", "Cd", "Se", "Se", "Cd", "Cd", "Cd", "Te", "Cd", "Ag", "Te", "Te", "Te", "Te", "Ag", "Ag", "Ag", "Ag", "Ag", "Ag", "Ag", "Ag", "Ag", "Ag", "Ag", "Ag", "Ag", "Ag", "Ag", "Ag", "Ag", "Ag", "Ag", "Ag", "Ag", "Ag", "Ag", "Ag", "Ag", "Ag", "Ag", "Ag", "Ag", "Ag", "Ag", "Ag", "Ag", "Ag", "Ag", "Ag", "Ag", "Ag", "Ag", "Ag", "Ag", "Ag", "Ag", "Ag", "Ag", "Ag", "Ag", "Ag", "Ag", "Ag", "Ag", "Ag", "Ag", "Ag", "Ag", "Ag", "Ag", "Ag", "Ag", "Ag"], "cartesian_positions_angstrom": [[-11.256, -11.588, -18.48], [-2.256, -1.508, -18.438], [-11.254, -6.555, -18.43], [-5.266, -6.552, -18.423], [-8.241, -6.55, -18.422], [-8.26, -11.613, -18.435], [-5.25, -11.612, -18.429], [-6.754, -4.023, -18.42], [-6.755, -9.093, -18.416], [-8.236, -1.498, -18.406], [-5.273, -1.5, -18.406], [-9.756, -4.031, -18.394], [-3.752, -4.034, -18.393], [-9.743, -9.11, -18.396], [-3.769, -9.11, -18.393], [-3.831, -7.402, -16.157], [-9.675, -7.405, -16.156], [-6.758, -12.46, -16.158], [-9.779, -12.403, -16.141], [-12.736, -12.4, -16.137], [-9.637, -2.235, -16.095], [-3.876, -2.238, -16.094], [-5.221, -4.843, -16.087], [-8.29, -4.841, -16.086], [-2.254, -4.857, -16.065], [-6.756, -7.401, -16.052], [-11.254, -9.865, -16.051], [-8.249, -9.9, -16.032], [-5.263, -9.893, -16.024], [-6.757, -2.305, -16.014], [-11.255, -6.912, -13.927], [-2.255, -2.878, -13.916], [-6.755, -4.264, -13.689], [-5.242, -6.951, -13.678], [-8.271, -6.938, -13.674], [-11.259, -11.525, -13.677], [-6.756, -10.949, -13.62], [-4.221, -0.504, -13.528], [-0.292, -0.505, -13.523], [-11.252, -9.284, -11.735], [-8.882, -7.997, -11.272], [-4.621, -7.998, -11.272], [-6.752, -2.912, -11.17], [-6.75, -9.557, -11.078], [-4.516, -1.478, -11.049], [-8.99, -1.48, -11.046], [-2.253, -2.9, -10.988], [-11.252, -10.847, -9.197], [-6.751, -4.756, -9.057], [-2.251, -4.848, -9.033], [-8.956, -6.493, -9.031], [-4.545, -6.493, -9.031], [-6.75, -11.153, -8.849], [-13.366, -12.63, -8.832], [-9.134, -12.629, -8.833], [-9.011, -7.899, -6.752], [-11.255, -9.401, -6.774], [-4.499, -7.9, -6.752], [-6.754, -9.334, -6.703], [-4.518, -1.612, -6.73], [-6.752, -3.104, -6.76], [-8.989, -1.612, -6.73], [-2.252, -3.094, -6.78], [-9.002, -6.435, -4.5], [-11.252, -11.068, -4.5], [-4.501, -6.435, -4.5], [-6.751, -11.068, -4.5], [-4.501, -0.111, -4.5], [-6.751, -4.744, -4.5], [-9.002, -0.111, -4.5], [-2.25, -4.744, -4.5], [-9.002, -7.905, -2.25], [-11.252, -9.375, -2.25], [-4.501, -7.905, -2.25], [-6.751, -9.375, -2.25], [-4.501, -1.581, -2.25], [-6.751, -3.051, -2.25], [-9.002, -1.581, -2.25], [-2.25, -3.051, -2.25], [-9.002, -6.435, 0.0], [-11.252, -11.068, 0.0], [-4.501, -6.435, 0.0], [-6.751, -11.068, 0.0], [-4.501, -0.111, 0.0], [-6.751, -4.744, 0.0], [-9.002, -0.111, 0.0], [-2.25, -4.744, 0.0], [-9.002, -7.905, 2.25], [-11.252, -9.375, 2.25], [-4.501, -7.905, 2.25], [-6.751, -9.375, 2.25], [-4.501, -1.581, 2.25], [-6.751, -3.051, 2.25], [-9.002, -1.581, 2.25], [-2.25, -3.051, 2.25], [-9.002, -6.435, 4.5], [-11.252, -11.068, 4.5], [-4.501, -6.435, 4.5], [-6.751, -11.068, 4.5], [-4.501, -0.111, 4.5], [-6.751, -4.744, 4.5], [-9.002, -0.111, 4.5], [-2.25, -4.744, 4.5], [-9.007, -7.901, 6.748], [-11.254, -9.391, 6.77], [-4.501, -7.898, 6.753], [-6.754, -9.343, 6.716], [-4.518, -1.614, 6.726], [-6.751, -3.112, 6.772], [-8.986, -1.613, 6.727], [-2.251, -3.089, 6.778], [-9.119, -12.629, 8.827], [-13.374, -12.633, 8.831], [-6.747, -11.139, 8.88], [-2.246, -4.854, 9.013], [-4.542, -6.489, 9.039], [-6.766, -4.778, 9.057], [-8.97, -6.534, 9.057], [-11.249, -10.861, 9.179], [-2.244, -2.904, 10.959], [-4.517, -1.494, 11.036], [-8.975, -1.492, 11.042], [-6.796, -9.48, 11.076], [-6.746, -2.939, 11.166], [-4.594, -8.006, 11.275], [-8.899, -7.935, 11.322], [-11.208, -9.289, 11.677], [-4.202, -0.504, 13.498], [-0.302, -0.495, 13.503], [-6.76, -10.93, 13.6], [-5.262, -6.953, 13.645], [-8.284, -6.718, 13.652], [-11.254, -11.53, 13.658], [-6.701, -4.299, 13.7], [-2.244, -2.886, 13.884], [-11.216, -6.937, 13.983], [-5.265, -9.864, 15.992], [-11.238, -9.808, 15.992], [-8.216, -9.877, 16.004], [-6.738, -2.277, 16.02], [-2.239, -4.832, 16.053], [-8.284, -4.844, 16.055], [-6.738, -7.377, 16.067], [-9.626, -2.23, 16.064], [-3.847, -2.221, 16.067], [-5.184, -4.824, 16.097], [-9.746, -12.38, 16.098], [-12.736, -12.381, 16.098], [-6.732, -12.436, 16.122], [-3.853, -7.4, 16.148], [-9.622, -7.413, 16.162], [-2.234, -3.097, 18.371], [-9.737, -10.65, 18.368], [-12.737, -10.648, 18.364], [-8.234, -3.105, 18.387], [-9.728, -5.61, 18.403], [-6.738, -5.63, 18.412], [-5.234, -3.095, 18.403], [-11.238, -8.161, 18.421], [-6.736, -0.58, 18.407], [-6.731, -10.684, 18.412], [-3.733, -5.613, 18.413], [-0.717, -0.562, 18.4], [-3.749, -0.557, 18.4], [-8.216, -8.178, 18.422], [-5.247, -8.174, 18.423], [-9.73, -8.974, 20.761], [-3.734, -8.97, 20.76], [-11.238, -11.492, 20.711], [-6.734, -8.971, 20.76], [-5.22, -11.495, 20.732], [-8.233, -1.385, 20.746], [-8.241, -11.492, 20.733], [-2.234, -1.375, 20.719], [-9.736, -3.904, 20.747], [-5.23, -1.38, 20.746], [-3.727, -3.904, 20.751], [-11.231, -6.434, 20.738], [-6.734, -3.908, 20.74], [-5.231, -6.438, 20.75], [-8.235, -6.44, 20.748], [-11.231, -9.784, 23.095], [-5.233, -9.782, 23.099], [-12.728, -12.313, 23.082], [-8.231, -9.792, 23.114], [-6.722, -12.304, 23.062], [-9.743, -2.192, 23.085], [-9.746, -12.301, 23.065], [-3.726, -2.196, 23.089], [-2.225, -4.721, 23.097], [-6.723, -2.196, 23.091], [-5.235, -4.718, 23.095], [-3.728, -7.248, 23.089], [-8.232, -4.727, 23.098], [-6.728, -7.249, 23.089], [-9.735, -7.249, 23.085]]}, "structure_relaxed_in_r2scan": {"lattice_angstrom": [[-9.002, 0.0, 0.0], [-4.501, -12.648, 0.0], [3.081, -1.492, 43.847]], "species": ["Ag", "Ag", "Ag", "Ag", "Ag", "Ag", "Ag", "Ag", "Ag", "Ag", "Ag", "Ag", "Ag", "Ag", "Ag", "Ag", "Ag", "Ag", "Ag", "Ag", "Ag", "Ag", "Ag", "Ag", "Ag", "Ag", "Ag", "Ag", "Ag", "Ag", "Te", "Te", "Te", "Cd", "Cd", "Te", "Te", "Cd", "Cd", "Cd", "Se", "Se", "Cd", "Cd", "Se", "Se", "Cd", "Te", "Te", "Te", "Cd", "Cd", "Te", "Cd", "Cd", "Se", "Cd", "Se", "Cd", "Se", "Cd", "Se", "Cd", "Cd", "Te", "Cd", "Te", "Cd", "Te", "Cd", "Te", "Se", "Cd", "Se", "Cd", "Se", "Cd", "Se", "Cd", "Cd", "Te", "Cd", "Te", "Cd", "Te", "Cd", "Te", "Se", "Cd", "Se", "Cd", "Se", "Cd", "Se", "Cd", "Cd", "Te", "Cd", "Te", "Cd", "Te", "Cd", "Te", "Se", "Cd", "Se", "Cd", "Se", "Cd", "Se", "Cd", "Cd", "Cd", "Te", "Te", "Cd", "Te", "Cd", "Te", "Cd", "Se", "Se", "Cd", "Cd", "Se", "Se", "Cd", "Cd", "Cd", "Te", "Cd", "Ag", "Te", "Te", "Te", "Te", "Ag", "Ag", "Ag", "Ag", "Ag", "Ag", "Ag", "Ag", "Ag", "Ag", "Ag", "Ag", "Ag", "Ag", "Ag", "Ag", "Ag", "Ag", "Ag", "Ag", "Ag", "Ag", "Ag", "Ag", "Ag", "Ag", "Ag", "Ag", "Ag", "Ag", "Ag", "Ag", "Ag", "Ag", "Ag", "Ag", "Ag", "Ag", "Ag", "Ag", "Ag", "Ag", "Ag", "Ag", "Ag", "Ag", "Ag", "Ag", "Ag", "Ag", "Ag", "Ag", "Ag", "Ag", "Ag", "Ag", "Ag", "Ag", "Ag", "Ag"], "cartesian_positions_angstrom": [[-11.271, -11.574, -18.458], [-2.278, -1.513, -18.424], [-11.271, -6.545, -18.414], [-5.291, -6.556, -18.422], [-8.248, -6.546, -18.418], [-8.274, -11.605, -18.435], [-5.267, -11.607, -18.426], [-6.778, -4.019, -18.415], [-6.779, -9.092, -18.426], [-8.242, -1.486, -18.407], [-5.293, -1.5, -18.397], [-9.771, -4.023, -18.402], [-3.764, -4.023, -18.396], [-9.764, -9.108, -18.394], [-3.78, -9.107, -18.39], [-3.828, -7.404, -16.131], [-9.688, -7.4, -16.147], [-6.77, -12.449, -16.166], [-9.769, -12.399, -16.138], [-12.751, -12.395, -16.131], [-9.624, -2.232, -16.104], [-3.898, -2.245, -16.077], [-5.218, -4.839, -16.12], [-8.308, -4.833, -16.104], [-2.26, -4.822, -16.076], [-6.756, -7.413, -16.062], [-11.266, -9.874, -16.044], [-8.259, -9.9, -16.05], [-5.266, -9.898, -16.048], [-6.759, -2.297, -16.0], [-11.237, -6.827, -13.897], [-2.229, -2.872, -13.902], [-6.743, -4.262, -13.705], [-5.28, -7.019, -13.677], [-8.227, -7.003, -13.671], [-11.243, -11.494, -13.632], [-6.743, -10.973, -13.601], [-4.224, -0.509, -13.541], [-0.273, -0.494, -13.518], [-11.246, -9.265, -11.734], [-8.884, -8.011, -11.228], [-4.605, -8.002, -11.235], [-6.742, -2.917, -11.205], [-6.742, -9.562, -11.08], [-4.511, -1.486, -11.044], [-8.974, -1.487, -11.034], [-2.243, -2.885, -10.996], [-11.25, -10.855, -9.176], [-6.751, -4.754, -9.057], [-2.249, -4.846, -9.04], [-8.955, -6.5, -9.026], [-4.547, -6.498, -9.025], [-6.748, -11.166, -8.839], [-13.362, -12.643, -8.83], [-9.136, -12.644, -8.838], [-9.008, -7.899, -6.736], [-11.253, -9.392, -6.784], [-4.496, -7.899, -6.737], [-6.752, -9.327, -6.72], [-4.514, -1.616, -6.716], [-6.751, -3.096, -6.775], [-8.988, -1.618, -6.714], [-2.252, -3.089, -6.798], [-9.002, -6.435, -4.5], [-11.252, -11.068, -4.5], [-4.501, -6.435, -4.5], [-6.751, -11.068, -4.5], [-4.501, -0.111, -4.5], [-6.751, -4.744, -4.5], [-9.002, -0.111, -4.5], [-2.25, -4.744, -4.5], [-9.002, -7.905, -2.25], [-11.252, -9.375, -2.25], [-4.501, -7.905, -2.25], [-6.751, -9.375, -2.25], [-4.501, -1.581, -2.25], [-6.751, -3.051, -2.25], [-9.002, -1.581, -2.25], [-2.25, -3.051, -2.25], [-9.002, -6.435, 0.0], [-11.252, -11.068, 0.0], [-4.501, -6.435, 0.0], [-6.751, -11.068, 0.0], [-4.501, -0.111, 0.0], [-6.751, -4.744, 0.0], [-9.002, -0.111, 0.0], [-2.25, -4.744, 0.0], [-9.002, -7.905, 2.25], [-11.252, -9.375, 2.25], [-4.501, -7.905, 2.25], [-6.751, -9.375, 2.25], [-4.501, -1.581, 2.25], [-6.751, -3.051, 2.25], [-9.002, -1.581, 2.25], [-2.25, -3.051, 2.25], [-9.002, -6.435, 4.5], [-11.252, -11.068, 4.5], [-4.501, -6.435, 4.5], [-6.751, -11.068, 4.5], [-4.501, -0.111, 4.5], [-6.751, -4.744, 4.5], [-9.002, -0.111, 4.5], [-2.25, -4.744, 4.5], [-9.01, -7.902, 6.735], [-11.256, -9.386, 6.784], [-4.499, -7.897, 6.741], [-6.754, -9.331, 6.724], [-4.517, -1.612, 6.718], [-6.755, -3.094, 6.776], [-8.99, -1.608, 6.721], [-2.252, -3.084, 6.796], [-9.133, -12.638, 8.84], [-13.372, -12.636, 8.844], [-6.754, -11.145, 8.866], [-2.25, -4.856, 9.023], [-4.553, -6.496, 9.038], [-6.772, -4.774, 9.04], [-8.97, -6.545, 9.056], [-11.252, -10.85, 9.182], [-2.256, -2.905, 10.983], [-4.53, -1.505, 11.031], [-8.988, -1.501, 11.034], [-6.807, -9.487, 11.074], [-6.761, -2.944, 11.177], [-4.621, -7.999, 11.254], [-8.895, -7.918, 11.32], [-11.224, -9.243, 11.717], [-4.234, -0.512, 13.509], [-0.319, -0.474, 13.499], [-6.801, -10.97, 13.561], [-5.28, -6.953, 13.662], [-8.309, -6.653, 13.65], [-11.281, -11.512, 13.621], [-6.691, -4.289, 13.69], [-2.238, -2.897, 13.884], [-11.231, -6.93, 13.965], [-5.276, -9.888, 16.02], [-11.244, -9.836, 16.005], [-8.229, -9.903, 16.047], [-6.741, -2.291, 16.03], [-2.237, -4.812, 16.066], [-8.295, -4.849, 16.068], [-6.754, -7.394, 16.061], [-9.609, -2.239, 16.073], [-3.87, -2.228, 16.076], [-5.181, -4.821, 16.123], [-9.752, -12.394, 16.096], [-12.746, -12.391, 16.099], [-6.738, -12.435, 16.139], [-3.863, -7.417, 16.15], [-9.635, -7.419, 16.146], [-2.233, -3.102, 18.364], [-9.744, -10.666, 18.37], [-12.742, -10.659, 18.359], [-8.232, -3.125, 18.391], [-9.732, -5.618, 18.403], [-6.739, -5.647, 18.414], [-5.24, -3.112, 18.412], [-11.238, -8.174, 18.411], [-6.739, -0.595, 18.403], [-6.735, -10.699, 18.43], [-3.726, -5.628, 18.411], [-0.717, -0.571, 18.404], [-3.753, -0.567, 18.403], [-8.224, -8.181, 18.418], [-5.26, -8.186, 18.432], [-9.726, -8.975, 20.765], [-3.719, -8.967, 20.76], [-11.24, -11.492, 20.702], [-6.738, -8.969, 20.758], [-5.203, -11.491, 20.737], [-8.225, -1.386, 20.751], [-8.245, -11.491, 20.745], [-2.23, -1.372, 20.716], [-9.733, -3.904, 20.754], [-5.228, -1.387, 20.753], [-3.717, -3.902, 20.754], [-11.224, -6.435, 20.739], [-6.733, -3.909, 20.747], [-5.226, -6.439, 20.755], [-8.234, -6.439, 20.75], [-11.209, -9.79, 23.093], [-5.218, -9.772, 23.086], [-12.709, -12.309, 23.079], [-8.211, -9.786, 23.121], [-6.702, -12.302, 23.057], [-9.722, -2.187, 23.086], [-9.728, -12.3, 23.062], [-3.703, -2.181, 23.092], [-2.201, -4.718, 23.1], [-6.714, -2.194, 23.09], [-5.216, -4.71, 23.09], [-3.709, -7.243, 23.087], [-8.213, -4.729, 23.095], [-6.713, -7.248, 23.087], [-9.714, -7.249, 23.091]]}}, {"contact_face": "(100)", "contact_strains_percent": [4.0, -2.6], "area_angstrom2": 85.4, "formula": "Ag72Cd38Se18Te21", "electron_barrier_eV": 0.11, "hole_barrier_eV": 0.98, "interface_energy_J_per_m2": 0.69, "k_mesh": [4, 2, 1], "largest_force_eV_per_angstrom": 0.062, "relaxation_settled": true, "thickest_mixed_layer_angstrom": 0.1, "contact_atoms": 72, "contact_atoms_over_3.6_angstrom_from_the_semiconductors": 50, "structure_from_the_learned_potential": {"lattice_angstrom": [[0.0, 6.324, 0.0], [-13.502, 0.0, 0.0], [4.888, -2.78, 43.998]], "species": ["Ag", "Ag", "Ag", "Ag", "Ag", "Ag", "Ag", "Ag", "Ag", "Ag", "Ag", "Ag", "Ag", "Ag", "Ag", "Ag", "Ag", "Ag", "Ag", "Ag", "Te", "Te", "Cd", "Ag", "Te", "Cd", "Cd", "Se", "Cd", "Se", "Se", "Cd", "Te", "Te", "Cd", "Te", "Cd", "Cd", "Se", "Cd", "Se", "Cd", "Se", "Cd", "Cd", "Te", "Cd", "Te", "Cd", "Te", "Se", "Cd", "Se", "Cd", "Se", "Cd", "Cd", "Te", "Cd", "Te", "Cd", "Te", "Se", "Cd", "Se", "Cd", "Se", "Cd", "Cd", "Te", "Cd", "Te", "Cd", "Te", "Se", "Cd", "Se", "Cd", "Se", "Cd", "Cd", "Cd", "Cd", "Te", "Te", "Te", "Se", "Cd", "Se", "Cd", "Cd", "Se", "Cd", "Te", "Te", "Te", "Cd", "Cd", "Ag", "Ag", "Ag", "Ag", "Ag", "Ag", "Ag", "Ag", "Ag", "Ag", "Ag", "Ag", "Ag", "Ag", "Ag", "Ag", "Ag", "Ag", "Ag", "Ag", "Ag", "Ag", "Ag", "Ag", "Ag", "Ag", "Ag", "Ag", "Ag", "Ag", "Ag", "Ag", "Ag", "Ag", "Ag", "Ag", "Ag", "Ag", "Ag", "Ag", "Ag", "Ag", "Ag", "Ag", "Ag", "Ag", "Ag", "Ag", "Ag", "Ag", "Ag"], "cartesian_positions_angstrom": [[-7.682, 0.186, -17.865], [-6.313, 3.977, -17.854], [-9.022, 2.71, -17.866], [-11.745, 1.426, -17.837], [-3.635, 5.19, -17.806], [-10.416, 5.191, -17.82], [-4.948, 1.469, -17.819], [-2.262, 2.678, -17.782], [-0.933, 0.119, -17.76], [-13.08, 3.933, -17.764], [-9.649, 0.794, -15.872], [-7.016, 2.176, -15.87], [-5.754, 5.85, -15.832], [-3.014, 0.657, -15.796], [-8.388, 4.621, -15.808], [-12.391, 5.797, -15.766], [-0.187, 2.028, -15.719], [-10.979, 3.341, -15.729], [-4.325, 3.412, -15.637], [-1.544, 4.58, -15.619], [-2.3, 2.434, -13.751], [-11.37, 1.478, -13.606], [-4.133, 5.722, -13.562], [-0.576, 0.09, -13.514], [-6.496, 1.344, -13.339], [-8.899, 6.132, -13.336], [-11.404, 3.319, -11.366], [-0.041, 4.91, -11.351], [-6.684, 3.266, -11.243], [-9.028, 4.618, -11.212], [-4.463, 4.764, -11.123], [-2.177, 3.38, -11.03], [-11.258, 1.622, -9.097], [-6.797, 1.584, -8.984], [-13.441, 6.193, -9.004], [-2.212, 1.545, -8.965], [-9.041, 6.202, -9.012], [-4.53, 6.288, -8.895], [-9.032, 4.752, -6.758], [-11.251, 3.229, -6.77], [-4.507, 4.721, -6.731], [-6.785, 3.28, -6.729], [0.017, 4.736, -6.761], [-2.236, 3.276, -6.732], [-9.002, 6.213, -4.5], [-11.252, 1.58, -4.5], [-4.501, 6.213, -4.5], [-6.751, 1.58, -4.5], [0.0, 6.213, -4.5], [-2.25, 1.58, -4.5], [-9.002, 4.744, -2.25], [-11.252, 3.273, -2.25], [-4.501, 4.744, -2.25], [-6.751, 3.273, -2.25], [0.0, 4.744, -2.25], [-2.25, 3.273, -2.25], [-9.002, 6.213, 0.0], [-11.252, 1.58, 0.0], [-4.501, 6.213, 0.0], [-6.751, 1.58, 0.0], [0.0, 6.213, 0.0], [-2.25, 1.58, 0.0], [-9.002, 4.744, 2.25], [-11.252, 3.273, 2.25], [-4.501, 4.744, 2.25], [-6.751, 3.273, 2.25], [0.0, 4.744, 2.25], [-2.25, 3.273, 2.25], [-9.002, 6.213, 4.5], [-11.252, 1.58, 4.5], [-4.501, 6.213, 4.5], [-6.751, 1.58, 4.5], [0.0, 6.213, 4.5], [-2.25, 1.58, 4.5], [-8.989, 4.71, 6.728], [-11.265, 3.269, 6.737], [-4.495, 4.743, 6.769], [-6.726, 3.247, 6.747], [-0.003, 4.751, 6.765], [-2.246, 3.267, 6.742], [-8.982, 6.249, 8.896], [-0.007, 6.257, 8.987], [-4.46, 6.215, 9.003], [-11.239, 1.578, 8.997], [-6.713, 1.582, 9.026], [-2.253, 1.609, 9.026], [-8.997, 4.726, 11.154], [-6.656, 3.401, 11.165], [-0.028, 4.723, 11.225], [-11.306, 3.283, 11.229], [-2.279, 3.248, 11.302], [-4.439, 4.848, 11.344], [-8.961, 0.019, 13.317], [-11.407, 1.494, 13.464], [-6.72, 1.744, 13.488], [-2.006, 1.56, 13.602], [-4.402, 6.132, 13.741], [-0.156, 5.35, 13.812], [-9.54, 3.656, 13.984], [-0.788, 3.145, 15.758], [-11.63, 4.358, 15.835], [-7.441, 3.108, 15.894], [-2.186, 5.6, 15.89], [-4.794, 4.364, 15.937], [-3.548, 1.834, 15.956], [-12.893, 0.598, 15.971], [-6.195, 0.459, 15.997], [-8.9, 5.524, 16.006], [-10.174, 1.798, 16.021], [-0.125, 4.965, 17.904], [-1.425, 1.212, 17.951], [-5.479, 2.445, 17.978], [-8.194, 1.165, 17.98], [-12.269, 2.475, 17.97], [-2.788, 3.712, 17.97], [-4.134, 6.249, 17.998], [-6.854, 4.934, 18.009], [-9.552, 3.673, 18.009], [-10.91, 6.214, 17.998], [-4.813, 4.342, 20.039], [-3.454, 1.818, 20.036], [-2.108, 5.617, 20.016], [-7.519, 3.054, 20.043], [-6.172, 0.536, 20.029], [-11.581, 4.335, 20.03], [-10.236, 1.794, 20.041], [-8.877, 5.588, 20.039], [-0.765, 3.093, 20.027], [-12.929, 0.536, 20.015], [-5.497, 2.435, 22.072], [-4.143, 6.236, 22.078], [-2.788, 3.72, 22.075], [-8.204, 1.159, 22.084], [-6.852, 4.96, 22.082], [-12.242, 2.44, 22.077], [-10.895, 6.224, 22.085], [-9.55, 3.692, 22.088], [-1.432, 1.188, 22.071], [-0.082, 4.978, 22.082], [-6.177, 0.538, 24.116], [-4.838, 4.325, 24.124], [-3.467, 1.821, 24.103], [-8.879, 5.586, 24.153], [-7.537, 3.054, 24.129], [-12.897, 0.552, 24.121], [-11.557, 4.326, 24.147], [-10.215, 1.792, 24.147], [-2.103, 5.619, 24.108], [-0.755, 3.09, 24.121]]}, "structure_relaxed_in_r2scan": {"lattice_angstrom": [[0.0, 6.324, 0.0], [-13.502, 0.0, 0.0], [4.862, -2.767, 44.013]], "species": ["Ag", "Ag", "Ag", "Ag", "Ag", "Ag", "Ag", "Ag", "Ag", "Ag", "Ag", "Ag", "Ag", "Ag", "Ag", "Ag", "Ag", "Ag", "Ag", "Ag", "Te", "Te", "Cd", "Ag", "Te", "Cd", "Cd", "Se", "Cd", "Se", "Se", "Cd", "Te", "Te", "Cd", "Te", "Cd", "Cd", "Se", "Cd", "Se", "Cd", "Se", "Cd", "Cd", "Te", "Cd", "Te", "Cd", "Te", "Se", "Cd", "Se", "Cd", "Se", "Cd", "Cd", "Te", "Cd", "Te", "Cd", "Te", "Se", "Cd", "Se", "Cd", "Se", "Cd", "Cd", "Te", "Cd", "Te", "Cd", "Te", "Se", "Cd", "Se", "Cd", "Se", "Cd", "Cd", "Cd", "Cd", "Te", "Te", "Te", "Se", "Cd", "Se", "Cd", "Cd", "Se", "Cd", "Te", "Te", "Te", "Cd", "Cd", "Ag", "Ag", "Ag", "Ag", "Ag", "Ag", "Ag", "Ag", "Ag", "Ag", "Ag", "Ag", "Ag", "Ag", "Ag", "Ag", "Ag", "Ag", "Ag", "Ag", "Ag", "Ag", "Ag", "Ag", "Ag", "Ag", "Ag", "Ag", "Ag", "Ag", "Ag", "Ag", "Ag", "Ag", "Ag", "Ag", "Ag", "Ag", "Ag", "Ag", "Ag", "Ag", "Ag", "Ag", "Ag", "Ag", "Ag", "Ag", "Ag", "Ag", "Ag"], "cartesian_positions_angstrom": [[-7.656, 0.191, -17.883], [-6.322, 3.944, -17.888], [-9.01, 2.705, -17.886], [-11.735, 1.423, -17.827], [-3.627, 5.149, -17.823], [-10.406, 5.193, -17.831], [-4.935, 1.467, -17.835], [-2.242, 2.654, -17.775], [-0.909, 0.117, -17.756], [-13.095, 3.906, -17.758], [-9.641, 0.802, -15.896], [-6.985, 2.178, -15.861], [-5.737, 5.81, -15.893], [-3.024, 0.624, -15.843], [-8.389, 4.621, -15.824], [-12.382, 5.778, -15.79], [-0.181, 2.021, -15.685], [-10.965, 3.34, -15.745], [-4.274, 3.402, -15.646], [-1.51, 4.566, -15.627], [-2.338, 2.219, -13.645], [-11.348, 1.548, -13.556], [-4.227, 5.801, -13.56], [-0.443, 0.083, -13.516], [-6.58, 1.367, -13.289], [-8.946, 6.085, -13.393], [-11.386, 3.335, -11.352], [-0.035, 4.909, -11.336], [-6.7, 3.3, -11.256], [-9.03, 4.651, -11.182], [-4.458, 4.774, -11.118], [-2.174, 3.391, -11.055], [-11.261, 1.627, -9.068], [-6.786, 1.606, -8.977], [-13.45, 6.195, -9.007], [-2.215, 1.558, -8.962], [-9.03, 6.224, -9.012], [-4.529, 6.29, -8.912], [-9.022, 4.76, -6.746], [-11.249, 3.251, -6.774], [-4.504, 4.734, -6.726], [-6.778, 3.295, -6.738], [0.016, 4.744, -6.744], [-2.236, 3.288, -6.745], [-9.002, 6.213, -4.5], [-11.252, 1.58, -4.5], [-4.501, 6.213, -4.5], [-6.751, 1.58, -4.5], [0.0, 6.213, -4.5], [-2.25, 1.58, -4.5], [-9.002, 4.744, -2.25], [-11.252, 3.273, -2.25], [-4.501, 4.744, -2.25], [-6.751, 3.273, -2.25], [0.0, 4.744, -2.25], [-2.25, 3.273, -2.25], [-9.002, 6.213, 0.0], [-11.252, 1.58, 0.0], [-4.501, 6.213, 0.0], [-6.751, 1.58, 0.0], [0.0, 6.213, 0.0], [-2.25, 1.58, 0.0], [-9.002, 4.744, 2.25], [-11.252, 3.273, 2.25], [-4.501, 4.744, 2.25], [-6.751, 3.273, 2.25], [0.0, 4.744, 2.25], [-2.25, 3.273, 2.25], [-9.002, 6.213, 4.5], [-11.252, 1.58, 4.5], [-4.501, 6.213, 4.5], [-6.751, 1.58, 4.5], [0.0, 6.213, 4.5], [-2.25, 1.58, 4.5], [-8.986, 4.721, 6.713], [-11.264, 3.287, 6.746], [-4.49, 4.75, 6.753], [-6.724, 3.263, 6.757], [-0.001, 4.76, 6.752], [-2.242, 3.279, 6.752], [-8.98, 6.249, 8.904], [-0.003, 6.254, 9.0], [-4.463, 6.214, 9.009], [-11.237, 1.585, 8.982], [-6.711, 1.59, 9.015], [-2.249, 1.613, 9.016], [-8.972, 4.718, 11.114], [-6.634, 3.402, 11.188], [-0.01, 4.728, 11.208], [-11.278, 3.294, 11.232], [-2.282, 3.273, 11.302], [-4.428, 4.866, 11.336], [-8.928, -0.027, 13.31], [-11.352, 1.47, 13.408], [-6.699, 1.705, 13.455], [-1.963, 1.589, 13.547], [-4.34, 6.119, 13.788], [-0.12, 5.354, 13.814], [-9.583, 3.672, 14.048], [-0.779, 3.134, 15.771], [-11.635, 4.372, 15.892], [-7.45, 3.092, 15.9], [-2.201, 5.572, 15.902], [-4.798, 4.357, 15.958], [-3.524, 1.844, 15.936], [-12.905, 0.602, 16.002], [-6.193, 0.455, 16.015], [-8.893, 5.533, 16.026], [-10.204, 1.779, 16.034], [-0.14, 4.955, 17.907], [-1.432, 1.217, 17.947], [-5.49, 2.443, 17.985], [-8.189, 1.173, 17.996], [-12.272, 2.468, 17.991], [-2.805, 3.69, 17.984], [-4.123, 6.259, 17.988], [-6.87, 4.927, 18.025], [-9.571, 3.667, 18.012], [-10.909, 6.23, 18.026], [-4.82, 4.346, 20.043], [-3.466, 1.81, 20.041], [-2.113, 5.62, 19.991], [-7.527, 3.058, 20.062], [-6.185, 0.53, 20.029], [-11.582, 4.336, 20.026], [-10.241, 1.797, 20.065], [-8.885, 5.587, 20.052], [-0.767, 3.094, 20.025], [-12.937, 0.529, 20.011], [-5.508, 2.437, 22.073], [-4.15, 6.234, 22.083], [-2.79, 3.723, 22.068], [-8.22, 1.16, 22.108], [-6.864, 4.967, 22.104], [-12.249, 2.442, 22.08], [-10.903, 6.218, 22.1], [-9.561, 3.694, 22.106], [-1.435, 1.187, 22.069], [-0.084, 4.974, 22.074], [-6.186, 0.549, 24.135], [-4.86, 4.326, 24.136], [-3.478, 1.831, 24.096], [-8.891, 5.586, 24.178], [-7.556, 3.056, 24.151], [-12.895, 0.55, 24.122], [-11.564, 4.318, 24.172], [-10.222, 1.795, 24.168], [-2.11, 5.615, 24.092], [-0.767, 3.085, 24.128]]}}, {"contact_face": "(111)", "contact_strains_percent": [6.8, -0.4], "area_angstrom2": 85.4, "formula": "Ag67Cd38Se18Te21", "electron_barrier_eV": 0.06, "hole_barrier_eV": 1.04, "interface_energy_J_per_m2": 0.59, "k_mesh": [4, 2, 1], "largest_force_eV_per_angstrom": 0.04, "relaxation_settled": true, "thickest_mixed_layer_angstrom": 0.1, "contact_atoms": 67, "contact_atoms_over_3.6_angstrom_from_the_semiconductors": 45, "structure_from_the_learned_potential": {"lattice_angstrom": [[4.501, 6.324, 0.0], [-9.002, 6.324, 0.0], [0.374, -0.702, 43.41]], "species": ["Ag", "Ag", "Ag", "Ag", "Ag", "Ag", "Ag", "Ag", "Ag", "Ag", "Ag", "Ag", "Ag", "Ag", "Ag", "Ag", "Ag", "Ag", "Ag", "Ag", "Ag", "Ag", "Cd", "Te", "Cd", "Te", "Cd", "Te", "Cd", "Se", "Cd", "Se", "Se", "Cd", "Te", "Te", "Te", "Cd", "Cd", "Cd", "Se", "Cd", "Se", "Cd", "Se", "Cd", "Cd", "Te", "Cd", "Te", "Cd", "Te", "Se", "Cd", "Se", "Cd", "Se", "Cd", "Cd", "Te", "Cd", "Te", "Cd", "Te", "Se", "Cd", "Se", "Cd", "Se", "Cd", "Cd", "Te", "Cd", "Te", "Cd", "Te", "Se", "Cd", "Se", "Cd", "Se", "Cd", "Cd", "Cd", "Te", "Cd", "Te", "Te", "Cd", "Se", "Se", "Cd", "Cd", "Se", "Ag", "Cd", "Te", "Te", "Cd", "Te", "Ag", "Ag", "Ag", "Ag", "Ag", "Ag", "Ag", "Ag", "Ag", "Ag", "Ag", "Ag", "Ag", "Ag", "Ag", "Ag", "Ag", "Ag", "Ag", "Ag", "Ag", "Ag", "Ag", "Ag", "Ag", "Ag", "Ag", "Ag", "Ag", "Ag", "Ag", "Ag", "Ag", "Ag", "Ag", "Ag", "Ag", "Ag", "Ag", "Ag", "Ag", "Ag", "Ag", "Ag"], "cartesian_positions_angstrom": [[-3.92, 7.041, -18.298], [-6.41, 5.278, -18.274], [-1.091, 5.891, -18.266], [4.224, 6.484, -18.264], [-6.817, 8.181, -18.269], [1.371, 7.596, -18.241], [-1.453, 8.772, -18.265], [-0.669, 3.011, -18.241], [-4.391, 9.88, -18.248], [-3.514, 4.142, -18.235], [1.815, 4.712, -18.229], [-5.618, 6.858, -16.061], [-3.197, 8.687, -16.009], [-3.657, 11.479, -15.994], [0.068, 4.605, -15.956], [-0.34, 7.486, -15.969], [-2.372, 2.902, -15.936], [-2.777, 5.722, -15.941], [0.466, 1.727, -15.948], [2.544, 6.249, -15.918], [-5.211, 4.067, -15.869], [-6.062, 9.763, -15.824], [-4.513, 5.919, -13.626], [-6.748, 7.976, -13.586], [-4.604, 12.484, -13.545], [-2.252, 7.86, -13.523], [0.034, 6.007, -13.519], [-2.337, 1.663, -13.447], [-2.247, 9.617, -11.272], [-4.481, 11.104, -11.273], [2.291, 3.307, -11.255], [-4.522, 4.771, -11.233], [0.016, 4.732, -11.207], [-2.265, 3.341, -11.15], [-2.251, 7.919, -9.032], [-6.75, 7.927, -9.028], [-2.241, 1.578, -8.981], [-4.484, 12.55, -8.983], [0.0, 6.241, -8.96], [-4.505, 6.25, -8.961], [-4.506, 4.741, -6.755], [-2.252, 9.581, -6.746], [-4.5, 11.063, -6.758], [2.251, 3.264, -6.742], [-0.001, 4.74, -6.749], [-2.252, 3.275, -6.726], [-4.501, 6.213, -4.5], [-2.25, 7.905, -4.5], [-4.501, 12.537, -4.5], [-6.751, 7.905, -4.5], [0.0, 6.213, -4.5], [2.25, 7.905, -4.5], [-4.501, 4.744, -2.25], [-2.25, 9.598, -2.25], [-4.501, 11.068, -2.25], [2.25, 3.273, -2.25], [0.0, 4.744, -2.25], [-2.25, 3.273, -2.25], [-4.501, 6.213, 0.0], [-2.25, 7.905, 0.0], [-4.501, 12.537, 0.0], [-6.751, 7.905, 0.0], [0.0, 6.213, 0.0], [2.25, 7.905, 0.0], [-4.501, 4.744, 2.25], [-2.25, 9.598, 2.25], [-4.501, 11.068, 2.25], [2.25, 3.273, 2.25], [0.0, 4.744, 2.25], [-2.25, 3.273, 2.25], [-4.501, 6.213, 4.5], [-2.25, 7.905, 4.5], [-4.501, 12.537, 4.5], [-6.751, 7.905, 4.5], [0.0, 6.213, 4.5], [2.25, 7.905, 4.5], [-4.502, 4.734, 6.741], [-2.254, 9.594, 6.738], [-4.511, 11.058, 6.746], [2.238, 3.256, 6.752], [-0.002, 4.742, 6.758], [-2.246, 3.258, 6.754], [-4.52, 12.578, 8.945], [-4.506, 6.239, 8.952], [-2.236, 7.885, 8.98], [0.019, 6.188, 9.019], [-6.759, 7.909, 9.027], [-2.264, 1.602, 9.037], [-2.279, 9.646, 11.145], [-4.492, 4.706, 11.186], [-4.541, 11.067, 11.197], [-2.162, 3.346, 11.239], [2.189, 3.322, 11.241], [0.018, 4.825, 11.314], [-0.082, 6.404, 13.439], [-4.487, 6.025, 13.456], [-2.374, 7.996, 13.462], [-6.784, 7.855, 13.488], [-4.555, 12.262, 13.553], [-2.239, 1.683, 13.584], [-5.261, 10.395, 15.802], [-1.625, 3.449, 15.797], [-2.041, 6.259, 15.833], [0.353, 8.049, 15.846], [-7.355, 5.758, 15.889], [0.808, 5.175, 15.9], [-4.906, 7.493, 15.906], [-4.501, 4.611, 15.902], [-2.451, 9.279, 15.9], [1.234, 2.381, 15.951], [3.327, 6.85, 16.0], [-0.922, 5.022, 18.142], [-3.342, 3.301, 18.168], [-1.277, 7.915, 18.172], [-4.171, 9.067, 18.183], [2.012, 3.915, 18.192], [-3.734, 6.206, 18.184], [-6.214, 4.458, 18.201], [-0.463, 2.183, 18.209], [1.548, 6.775, 18.217], [-6.604, 7.347, 18.229], [-4.542, 11.941, 18.227], [-2.185, 2.031, 20.511], [-2.601, 4.892, 20.49], [-5.449, 6.032, 20.508], [-8.323, 7.204, 20.534], [-0.154, 6.606, 20.503], [-2.999, 7.776, 20.498], [-5.873, 8.933, 20.519], [0.268, 3.764, 20.504], [-0.55, 9.488, 20.51], [-3.418, 10.643, 20.518], [2.729, 5.477, 20.521], [-1.444, 3.605, 22.838], [-1.848, 6.475, 22.817], [-4.728, 7.618, 22.811], [1.413, 2.458, 22.844], [0.612, 8.193, 22.827], [-2.277, 9.336, 22.838], [-5.121, 10.501, 22.852], [1.016, 5.316, 22.851], [-4.3, 4.731, 22.842], [-7.174, 5.892, 22.836], [3.452, 7.056, 22.839]]}, "structure_relaxed_in_r2scan": {"lattice_angstrom": [[4.501, 6.324, 0.0], [-9.002, 6.324, 0.0], [0.399, -0.662, 43.343]], "species": ["Ag", "Ag", "Ag", "Ag", "Ag", "Ag", "Ag", "Ag", "Ag", "Ag", "Ag", "Ag", "Ag", "Ag", "Ag", "Ag", "Ag", "Ag", "Ag", "Ag", "Ag", "Ag", "Cd", "Te", "Cd", "Te", "Cd", "Te", "Cd", "Se", "Cd", "Se", "Se", "Cd", "Te", "Te", "Te", "Cd", "Cd", "Cd", "Se", "Cd", "Se", "Cd", "Se", "Cd", "Cd", "Te", "Cd", "Te", "Cd", "Te", "Se", "Cd", "Se", "Cd", "Se", "Cd", "Cd", "Te", "Cd", "Te", "Cd", "Te", "Se", "Cd", "Se", "Cd", "Se", "Cd", "Cd", "Te", "Cd", "Te", "Cd", "Te", "Se", "Cd", "Se", "Cd", "Se", "Cd", "Cd", "Cd", "Te", "Cd", "Te", "Te", "Cd", "Se", "Se", "Cd", "Cd", "Se", "Ag", "Cd", "Te", "Te", "Cd", "Te", "Ag", "Ag", "Ag", "Ag", "Ag", "Ag", "Ag", "Ag", "Ag", "Ag", "Ag", "Ag", "Ag", "Ag", "Ag", "Ag", "Ag", "Ag", "Ag", "Ag", "Ag", "Ag", "Ag", "Ag", "Ag", "Ag", "Ag", "Ag", "Ag", "Ag", "Ag", "Ag", "Ag", "Ag", "Ag", "Ag", "Ag", "Ag", "Ag", "Ag", "Ag", "Ag", "Ag", "Ag"], "cartesian_positions_angstrom": [[-3.909, 7.037, -18.28], [-6.421, 5.284, -18.273], [-1.101, 5.889, -18.257], [4.219, 6.484, -18.255], [-6.818, 8.18, -18.247], [1.38, 7.59, -18.223], [-1.456, 8.773, -18.253], [-0.681, 3.004, -18.23], [-4.384, 9.87, -18.244], [-3.502, 4.123, -18.232], [1.803, 4.705, -18.227], [-5.6, 6.86, -16.057], [-3.19, 8.694, -15.995], [-3.656, 11.476, -16.006], [0.055, 4.606, -15.964], [-0.332, 7.491, -15.979], [-2.38, 2.888, -15.912], [-2.776, 5.7, -15.94], [0.449, 1.728, -15.95], [2.546, 6.222, -15.901], [-5.207, 4.058, -15.891], [-6.044, 9.746, -15.845], [-4.521, 5.882, -13.644], [-6.749, 7.977, -13.569], [-4.599, 12.468, -13.585], [-2.263, 7.835, -13.5], [0.044, 6.026, -13.54], [-2.317, 1.661, -13.4], [-2.259, 9.613, -11.294], [-4.479, 11.115, -11.263], [2.294, 3.32, -11.279], [-4.533, 4.769, -11.211], [0.021, 4.748, -11.203], [-2.262, 3.365, -11.16], [-2.255, 7.923, -9.023], [-6.753, 7.939, -9.026], [-2.24, 1.59, -8.977], [-4.487, 12.549, -8.996], [0.002, 6.246, -8.977], [-4.513, 6.249, -8.971], [-4.505, 4.747, -6.745], [-2.252, 9.592, -6.759], [-4.498, 11.071, -6.75], [2.251, 3.276, -6.756], [0.002, 4.75, -6.744], [-2.249, 3.287, -6.738], [-4.501, 6.213, -4.5], [-2.25, 7.905, -4.5], [-4.501, 12.537, -4.5], [-6.751, 7.905, -4.5], [0.0, 6.213, -4.5], [2.25, 7.905, -4.5], [-4.501, 4.744, -2.25], [-2.25, 9.598, -2.25], [-4.501, 11.068, -2.25], [2.25, 3.273, -2.25], [0.0, 4.744, -2.25], [-2.25, 3.273, -2.25], [-4.501, 6.213, 0.0], [-2.25, 7.905, 0.0], [-4.501, 12.537, 0.0], [-6.751, 7.905, 0.0], [0.0, 6.213, 0.0], [2.25, 7.905, 0.0], [-4.501, 4.744, 2.25], [-2.25, 9.598, 2.25], [-4.501, 11.068, 2.25], [2.25, 3.273, 2.25], [0.0, 4.744, 2.25], [-2.25, 3.273, 2.25], [-4.501, 6.213, 4.5], [-2.25, 7.905, 4.5], [-4.501, 12.537, 4.5], [-6.751, 7.905, 4.5], [0.0, 6.213, 4.5], [2.25, 7.905, 4.5], [-4.504, 4.74, 6.738], [-2.256, 9.602, 6.751], [-4.51, 11.065, 6.74], [2.24, 3.268, 6.762], [-0.002, 4.747, 6.751], [-2.249, 3.267, 6.768], [-4.521, 12.576, 8.961], [-4.51, 6.233, 8.973], [-2.243, 7.89, 8.981], [0.013, 6.187, 9.028], [-6.761, 7.918, 9.022], [-2.266, 1.607, 9.04], [-2.284, 9.648, 11.173], [-4.503, 4.71, 11.188], [-4.546, 11.07, 11.19], [-2.175, 3.354, 11.266], [2.177, 3.333, 11.259], [0.005, 4.844, 11.32], [-0.091, 6.41, 13.481], [-4.541, 6.02, 13.491], [-2.402, 7.97, 13.453], [-6.815, 7.86, 13.46], [-4.562, 12.242, 13.579], [-2.258, 1.701, 13.593], [-5.248, 10.379, 15.831], [-1.597, 3.431, 15.813], [-2.041, 6.22, 15.809], [0.352, 8.041, 15.869], [-7.352, 5.742, 15.906], [0.794, 5.172, 15.92], [-4.902, 7.475, 15.935], [-4.52, 4.594, 15.914], [-2.453, 9.259, 15.903], [1.252, 2.378, 15.956], [3.335, 6.829, 16.001], [-0.932, 5.018, 18.139], [-3.349, 3.286, 18.169], [-1.283, 7.906, 18.166], [-4.173, 9.051, 18.195], [2.018, 3.904, 18.192], [-3.723, 6.184, 18.185], [-6.217, 4.445, 18.204], [-0.456, 2.172, 18.209], [1.562, 6.761, 18.213], [-6.607, 7.334, 18.232], [-4.545, 11.925, 18.231], [-2.177, 2.032, 20.496], [-2.581, 4.886, 20.465], [-5.449, 6.028, 20.498], [-8.31, 7.205, 20.526], [-0.142, 6.608, 20.49], [-2.982, 7.764, 20.489], [-5.872, 8.949, 20.511], [0.269, 3.773, 20.482], [-0.545, 9.498, 20.496], [-3.413, 10.641, 20.501], [2.723, 5.473, 20.497], [-1.436, 3.619, 22.802], [-1.834, 6.478, 22.781], [-4.724, 7.629, 22.773], [1.412, 2.474, 22.805], [0.616, 8.211, 22.784], [-2.269, 9.355, 22.8], [-5.114, 10.516, 22.82], [1.04, 5.33, 22.82], [-4.27, 4.75, 22.806], [-7.16, 5.9, 22.807], [3.455, 7.064, 22.794]]}}, {"contact_face": "(110)", "contact_strains_percent": [3.4, 2.7], "area_angstrom2": 113.9, "formula": "Ag83Cd44Se23Te24", "electron_barrier_eV": 0.1, "hole_barrier_eV": 1.0, "interface_energy_J_per_m2": 0.69, "k_mesh": [4, 2, 1], "largest_force_eV_per_angstrom": 0.042, "relaxation_settled": true, "thickest_mixed_layer_angstrom": 0.6, "contact_atoms": 83, "contact_atoms_over_3.6_angstrom_from_the_semiconductors": 53, "structure_from_the_learned_potential": {"lattice_angstrom": [[9.002, 0.0, 0.0], [0.0, 12.648, 0.0], [1.611, 2.285, 38.573]], "species": ["Ag", "Ag", "Ag", "Ag", "Ag", "Ag", "Ag", "Ag", "Ag", "Ag", "Ag", "Ag", "Ag", "Ag", "Ag", "Ag", "Ag", "Ag", "Ag", "Ag", "Ag", "Ag", "Ag", "Ag", "Ag", "Ag", "Se", "Ag", "Se", "Se", "Ag", "Cd", "Te", "Te", "Cd", "Te", "Te", "Cd", "Cd", "Cd", "Se", "Cd", "Se", "Cd", "Se", "Cd", "Se", "Cd", "Cd", "Te", "Cd", "Te", "Cd", "Te", "Cd", "Te", "Se", "Cd", "Se", "Cd", "Se", "Cd", "Se", "Cd", "Cd", "Te", "Cd", "Te", "Cd", "Te", "Cd", "Te", "Se", "Cd", "Se", "Cd", "Se", "Cd", "Se", "Cd", "Cd", "Te", "Cd", "Te", "Cd", "Te", "Cd", "Te", "Se", "Cd", "Se", "Cd", "Se", "Cd", "Se", "Cd", "Cd", "Te", "Cd", "Te", "Cd", "Cd", "Te", "Te", "Cd", "Se", "Cd", "Se", "Cd", "Se", "Cd", "Se", "Te", "Cd", "Te", "Cd", "Te", "Cd", "Te", "Ag", "Ag", "Ag", "Ag", "Ag", "Ag", "Ag", "Ag", "Ag", "Ag", "Ag", "Ag", "Ag", "Ag", "Ag", "Ag", "Ag", "Ag", "Ag", "Ag", "Ag", "Ag", "Ag", "Ag", "Ag", "Ag", "Ag", "Ag", "Ag", "Ag", "Ag", "Ag", "Ag", "Ag", "Ag", "Ag", "Ag", "Ag", "Ag", "Ag", "Ag", "Ag", "Ag", "Ag", "Ag", "Ag", "Ag", "Ag", "Ag", "Ag", "Ag", "Ag", "Ag", "Ag", "Ag"], "cartesian_positions_angstrom": [[4.48, 5.635, -14.924], [4.474, 1.442, -14.835], [1.456, 5.661, -14.798], [7.452, 1.47, -14.766], [1.498, 1.477, -14.756], [4.475, 9.882, -14.763], [7.484, 5.658, -14.834], [7.463, 9.896, -14.736], [1.496, 9.903, -14.703], [5.945, 7.722, -13.541], [3.011, 7.713, -13.505], [8.979, 12.134, -13.412], [5.964, 3.568, -13.469], [2.975, 3.589, -13.446], [8.994, 7.845, -13.385], [8.962, 3.561, -13.338], [6.025, 11.982, -13.328], [2.919, 11.998, -13.306], [4.471, 1.511, -12.018], [4.486, 5.716, -12.061], [7.429, 1.474, -11.909], [1.514, 1.527, -11.9], [1.578, 5.913, -11.936], [7.408, 5.961, -11.979], [7.154, 9.479, -11.763], [1.817, 9.489, -11.74], [4.483, 11.197, -11.263], [4.492, 8.481, -11.222], [-0.025, 11.214, -11.022], [8.95, 4.256, -10.639], [3.079, 3.783, -10.607], [5.976, 3.805, -10.617], [6.68, 7.979, -9.219], [2.27, 7.989, -9.216], [4.447, 6.039, -9.186], [2.333, 1.58, -9.04], [6.698, 1.53, -8.989], [4.489, 12.391, -8.885], [8.982, 6.356, -8.882], [0.048, 12.58, -8.768], [8.996, 10.989, -6.677], [6.74, 9.491, -6.826], [8.998, 4.758, -6.724], [6.736, 3.311, -6.721], [4.493, 10.971, -6.682], [2.248, 9.496, -6.814], [4.496, 4.783, -6.776], [2.261, 3.303, -6.738], [9.002, 12.537, -4.5], [6.751, 7.905, -4.5], [9.002, 6.213, -4.5], [6.751, 1.58, -4.5], [4.501, 12.537, -4.5], [2.25, 7.905, -4.5], [4.501, 6.213, -4.5], [2.25, 1.58, -4.5], [9.002, 11.068, -2.25], [6.751, 9.598, -2.25], [9.002, 4.744, -2.25], [6.751, 3.273, -2.25], [4.501, 11.068, -2.25], [2.25, 9.598, -2.25], [4.501, 4.744, -2.25], [2.25, 3.273, -2.25], [9.002, 12.537, 0.0], [6.751, 7.905, 0.0], [9.002, 6.213, 0.0], [6.751, 1.58, 0.0], [4.501, 12.537, 0.0], [2.25, 7.905, 0.0], [4.501, 6.213, 0.0], [2.25, 1.58, 0.0], [9.002, 11.068, 2.25], [6.751, 9.598, 2.25], [9.002, 4.744, 2.25], [6.751, 3.273, 2.25], [4.501, 11.068, 2.25], [2.25, 9.598, 2.25], [4.501, 4.744, 2.25], [2.25, 3.273, 2.25], [9.002, 12.537, 4.5], [6.751, 7.905, 4.5], [9.002, 6.213, 4.5], [6.751, 1.58, 4.5], [4.501, 12.537, 4.5], [2.25, 7.905, 4.5], [4.501, 6.213, 4.5], [2.25, 1.58, 4.5], [9.0, 11.095, 6.79], [6.778, 9.577, 6.762], [8.997, 4.738, 6.749], [6.76, 3.258, 6.752], [4.494, 11.026, 6.703], [2.218, 9.608, 6.71], [4.514, 4.736, 6.767], [2.251, 3.258, 6.763], [4.471, 12.589, 8.841], [2.252, 7.865, 8.909], [8.942, 6.254, 8.959], [6.784, 1.501, 8.971], [4.542, 6.223, 9.005], [0.069, 12.486, 9.107], [6.741, 7.981, 9.085], [2.246, 1.633, 9.079], [2.225, 9.664, 11.035], [4.55, 11.077, 11.113], [6.661, 3.199, 11.166], [8.845, 4.732, 11.194], [2.189, 3.431, 11.275], [4.511, 4.773, 11.291], [6.976, 9.661, 11.354], [0.108, 11.218, 11.481], [1.997, 7.462, 12.982], [4.428, 0.324, 12.993], [6.932, 1.596, 13.59], [8.414, 5.773, 13.632], [2.048, 1.792, 13.649], [4.594, 5.956, 13.756], [6.568, 8.219, 13.774], [1.427, 10.215, 13.858], [4.4, 10.112, 13.884], [6.155, 3.846, 15.119], [0.019, 12.259, 15.189], [3.199, 3.822, 15.206], [0.11, 8.023, 15.222], [6.017, 12.121, 15.294], [0.158, 3.686, 15.299], [3.002, 12.114, 15.342], [3.122, 8.02, 15.415], [7.662, 5.82, 16.53], [7.59, 10.065, 16.529], [1.606, 5.853, 16.623], [4.621, 5.798, 16.6], [4.577, 1.644, 16.684], [7.566, 1.642, 16.673], [1.6, 1.631, 16.71], [1.535, 10.098, 16.692], [4.593, 10.101, 16.695], [6.093, 7.932, 17.918], [0.075, 12.195, 18.046], [6.094, 3.74, 18.037], [0.087, 7.948, 18.035], [3.084, 3.743, 18.085], [6.098, 12.175, 18.091], [0.103, 3.721, 18.104], [3.129, 7.956, 18.131], [3.087, 12.205, 18.16], [1.589, 1.637, 19.545], [1.593, 10.076, 19.521], [1.593, 5.844, 19.515], [7.588, 1.636, 19.516], [7.592, 10.055, 19.395], [7.586, 5.85, 19.4], [4.597, 1.648, 19.537], [4.604, 10.071, 19.489], [4.6, 5.841, 19.458], [0.088, 12.181, 20.92], [0.097, 7.953, 20.888], [0.089, 3.741, 20.942], [6.089, 12.195, 20.934], [6.098, 7.949, 20.815], [6.096, 3.731, 20.902], [3.088, 12.186, 20.985], [3.08, 7.955, 20.941], [3.089, 3.738, 20.946], [7.584, 10.068, 22.236], [7.592, 5.844, 22.262], [7.598, 1.623, 22.393], [4.595, 10.065, 22.292], [4.586, 5.841, 22.294], [4.579, 1.63, 22.412], [1.581, 10.081, 22.362], [1.589, 5.835, 22.39], [1.583, 1.634, 22.383]]}, "structure_relaxed_in_r2scan": {"lattice_angstrom": [[9.002, 0.0, 0.0], [0.0, 12.648, 0.0], [1.617, 2.23, 38.556]], "species": ["Ag", "Ag", "Ag", "Ag", "Ag", "Ag", "Ag", "Ag", "Ag", "Ag", "Ag", "Ag", "Ag", "Ag", "Ag", "Ag", "Ag", "Ag", "Ag", "Ag", "Ag", "Ag", "Ag", "Ag", "Ag", "Ag", "Se", "Ag", "Se", "Se", "Ag", "Cd", "Te", "Te", "Cd", "Te", "Te", "Cd", "Cd", "Cd", "Se", "Cd", "Se", "Cd", "Se", "Cd", "Se", "Cd", "Cd", "Te", "Cd", "Te", "Cd", "Te", "Cd", "Te", "Se", "Cd", "Se", "Cd", "Se", "Cd", "Se", "Cd", "Cd", "Te", "Cd", "Te", "Cd", "Te", "Cd", "Te", "Se", "Cd", "Se", "Cd", "Se", "Cd", "Se", "Cd", "Cd", "Te", "Cd", "Te", "Cd", "Te", "Cd", "Te", "Se", "Cd", "Se", "Cd", "Se", "Cd", "Se", "Cd", "Cd", "Te", "Cd", "Te", "Cd", "Cd", "Te", "Te", "Cd", "Se", "Cd", "Se", "Cd", "Se", "Cd", "Se", "Te", "Cd", "Te", "Cd", "Te", "Cd", "Te", "Ag", "Ag", "Ag", "Ag", "Ag", "Ag", "Ag", "Ag", "Ag", "Ag", "Ag", "Ag", "Ag", "Ag", "Ag", "Ag", "Ag", "Ag", "Ag", "Ag", "Ag", "Ag", "Ag", "Ag", "Ag", "Ag", "Ag", "Ag", "Ag", "Ag", "Ag", "Ag", "Ag", "Ag", "Ag", "Ag", "Ag", "Ag", "Ag", "Ag", "Ag", "Ag", "Ag", "Ag", "Ag", "Ag", "Ag", "Ag", "Ag", "Ag", "Ag", "Ag", "Ag", "Ag", "Ag"], "cartesian_positions_angstrom": [[4.471, 5.649, -14.916], [4.475, 1.468, -14.839], [1.447, 5.665, -14.799], [7.447, 1.483, -14.771], [1.499, 1.498, -14.764], [4.48, 9.874, -14.75], [7.491, 5.67, -14.837], [7.456, 9.913, -14.733], [1.491, 9.916, -14.703], [5.954, 7.712, -13.549], [2.99, 7.706, -13.512], [8.992, 12.149, -13.409], [5.985, 3.567, -13.478], [2.965, 3.582, -13.455], [8.995, 7.856, -13.351], [8.968, 3.546, -13.332], [6.022, 11.992, -13.341], [2.917, 12.024, -13.327], [4.481, 1.518, -12.051], [4.49, 5.704, -12.081], [7.414, 1.461, -11.928], [1.544, 1.523, -11.915], [1.578, 5.835, -11.985], [7.415, 5.888, -12.036], [7.103, 9.537, -11.792], [1.84, 9.556, -11.774], [4.467, 11.189, -11.257], [4.48, 8.482, -11.23], [-0.043, 11.2, -11.008], [8.945, 4.246, -10.566], [3.099, 3.762, -10.616], [5.972, 3.782, -10.62], [6.664, 7.951, -9.228], [2.275, 7.959, -9.229], [4.447, 5.99, -9.172], [2.312, 1.582, -9.025], [6.693, 1.529, -8.958], [4.471, 12.395, -8.896], [8.974, 6.345, -8.88], [0.036, 12.564, -8.764], [8.996, 10.974, -6.664], [6.731, 9.495, -6.85], [8.994, 4.758, -6.698], [6.735, 3.316, -6.723], [4.491, 10.973, -6.675], [2.254, 9.494, -6.842], [4.49, 4.768, -6.736], [2.248, 3.304, -6.746], [9.002, 12.537, -4.5], [6.751, 7.905, -4.5], [9.002, 6.213, -4.5], [6.751, 1.58, -4.5], [4.501, 12.537, -4.5], [2.25, 7.905, -4.5], [4.501, 6.213, -4.5], [2.25, 1.58, -4.5], [9.002, 11.068, -2.25], [6.751, 9.598, -2.25], [9.002, 4.744, -2.25], [6.751, 3.273, -2.25], [4.501, 11.068, -2.25], [2.25, 9.598, -2.25], [4.501, 4.744, -2.25], [2.25, 3.273, -2.25], [9.002, 12.537, 0.0], [6.751, 7.905, 0.0], [9.002, 6.213, 0.0], [6.751, 1.58, 0.0], [4.501, 12.537, 0.0], [2.25, 7.905, 0.0], [4.501, 6.213, 0.0], [2.25, 1.58, 0.0], [9.002, 11.068, 2.25], [6.751, 9.598, 2.25], [9.002, 4.744, 2.25], [6.751, 3.273, 2.25], [4.501, 11.068, 2.25], [2.25, 9.598, 2.25], [4.501, 4.744, 2.25], [2.25, 3.273, 2.25], [9.002, 12.537, 4.5], [6.751, 7.905, 4.5], [9.002, 6.213, 4.5], [6.751, 1.58, 4.5], [4.501, 12.537, 4.5], [2.25, 7.905, 4.5], [4.501, 6.213, 4.5], [2.25, 1.58, 4.5], [9.0, 11.099, 6.776], [6.777, 9.592, 6.765], [9.001, 4.743, 6.738], [6.763, 3.269, 6.759], [4.496, 11.034, 6.694], [2.218, 9.624, 6.71], [4.517, 4.74, 6.751], [2.254, 3.276, 6.762], [4.467, 12.581, 8.852], [2.253, 7.875, 8.898], [8.946, 6.253, 8.961], [6.778, 1.505, 8.964], [4.539, 6.224, 8.998], [0.064, 12.485, 9.103], [6.743, 7.984, 9.067], [2.243, 1.637, 9.055], [2.222, 9.676, 11.039], [4.548, 11.08, 11.099], [6.659, 3.206, 11.175], [8.845, 4.738, 11.17], [2.19, 3.439, 11.257], [4.506, 4.777, 11.248], [6.974, 9.678, 11.339], [0.11, 11.226, 11.458], [1.974, 7.491, 12.977], [4.434, 0.317, 13.018], [6.946, 1.614, 13.576], [8.404, 5.765, 13.646], [2.062, 1.83, 13.621], [4.589, 5.933, 13.745], [6.548, 8.216, 13.726], [1.456, 10.214, 13.894], [4.423, 10.141, 13.923], [6.161, 3.85, 15.153], [0.031, 12.239, 15.23], [3.207, 3.811, 15.253], [0.098, 8.033, 15.26], [6.009, 12.139, 15.327], [0.155, 3.683, 15.321], [3.004, 12.122, 15.364], [3.124, 8.024, 15.422], [7.659, 5.827, 16.544], [7.581, 10.073, 16.546], [1.597, 5.851, 16.631], [4.629, 5.813, 16.607], [4.588, 1.647, 16.705], [7.562, 1.656, 16.678], [1.601, 1.641, 16.711], [1.525, 10.101, 16.71], [4.6, 10.094, 16.714], [6.091, 7.929, 17.922], [0.082, 12.199, 18.058], [6.091, 3.748, 18.053], [0.09, 7.951, 18.054], [3.078, 3.757, 18.092], [6.107, 12.17, 18.105], [0.103, 3.727, 18.109], [3.126, 7.96, 18.133], [3.084, 12.204, 18.168], [1.587, 1.631, 19.555], [1.588, 10.063, 19.538], [1.589, 5.848, 19.522], [7.6, 1.623, 19.527], [7.593, 10.049, 19.406], [7.586, 5.852, 19.407], [4.587, 1.642, 19.537], [4.607, 10.057, 19.492], [4.606, 5.85, 19.461], [0.084, 12.157, 20.919], [0.088, 7.935, 20.887], [0.082, 3.726, 20.933], [6.085, 12.194, 20.926], [6.102, 7.941, 20.822], [6.102, 3.714, 20.9], [3.097, 12.169, 20.991], [3.082, 7.936, 20.941], [3.096, 3.717, 20.934], [7.581, 10.051, 22.223], [7.597, 5.82, 22.247], [7.596, 1.598, 22.382], [4.598, 10.045, 22.271], [4.588, 5.813, 22.276], [4.588, 1.603, 22.396], [1.585, 10.06, 22.36], [1.592, 5.793, 22.372], [1.582, 1.594, 22.365]]}}], "notes_on_the_results": {"notes": ["at electron barriers under 0.14 eV the Fermi level is inside r²SCAN's own conduction band, whose electrons may hold the barrier up", "the search could add or remove atoms at the chemical potentials given, as if from a reservoir, and the interface energy includes what that gained; had the two crystals been their only source, with pure elements left over or the alloy's proportions shifted, the same cells would give 0.74 J/m², or less if those elements reacted in turn"]}, "run_times": ["structure search with the learned potential PET-MAD, 7 runs (143 to 196 atoms): 608 to 1,159 s each on 16 vCPUs (AMD EPYC).", "r²SCAN relaxation in our DFT code, 2 runs (174 to 196 atoms): 216 to 300 s each on 60 vCPUs (Intel Xeon).", "r²SCAN single point in our DFT code (196 atoms): 1,332 s on 60 vCPUs (Intel Xeon).", "r²SCAN relaxation in our DFT code, 2 runs (144 to 149 atoms): 344 to 661 s each on 16 vCPUs (AMD EPYC, Intel Xeon).", "r²SCAN single point in our DFT code, 3 runs (144 to 174 atoms): 123 to 232 s each on 60 vCPUs (AMD EPYC, Intel Xeon)."]}